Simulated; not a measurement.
{"series": "Ions by the loss of NO from Mo(CO)2(NO)X, in the gas", "what_changes": "the ligand X", "about": "These values are gathered from the members' own records, and the series may have further members that aren't given here. A pair of members is compared in the methods that have both. The methods disagree on it if two put it in opposite orders, each by more than any stated margin, and it's otherwise too close to tell if one is within that margin. Signs are counted likewise. A percentage is null where the mean size is within the margin. Agreement between methods doesn't show that they're right.", "quantities": [{"quantity": "the threshold at 0 K of dissociative attachment, with the electron on what is lost, in eV", "methods_and_checks": ["A threshold is the least energy that an electron has to bring for the parts at rest, with no barrier or resonance calculated, and a negative one means that the step gives out energy. Single points in PySCF, in a triple-zeta basis with diffuse functions (quadruple zeta for CCSD(T)), on ωB97X-D3(BJ) structures, with a shared spin–orbit shift and, unless the value is vertical, zero-point energy. A member may never have been made. Each ion has the lowest form that any start reached. Other isomers weren't searched for, and may lie lower. Thresholds of attachment aren't checked against measurements."], "members": [{"member": "e⁻ + MoCp(CO)2(NO) → MoCp(CO)2 + NO⁻ (X = Cp)", "ωB97M-V": 2.98, "PBE0-D3(BJ)": 3.25, "r²SCAN-D4": 3.49, "B2GP-PLYP-D3(BJ)": 3.95}, {"member": "e⁻ + Mo(MeCp)(CO)2(NO) → Mo(MeCp)(CO)2 + NO⁻ (X = MeCp, methylcyclopentadienyl)", "ωB97M-V": 2.98, "PBE0-D3(BJ)": 3.26, "r²SCAN-D4": 3.49, "B2GP-PLYP-D3(BJ)": 3.95}, {"member": "e⁻ + Mo(EtCp)(CO)2(NO) → Mo(EtCp)(CO)2 + NO⁻ (X = EtCp, ethylcyclopentadienyl)", "ωB97M-V": 2.98, "PBE0-D3(BJ)": 3.25, "r²SCAN-D4": 3.48, "B2GP-PLYP-D3(BJ)": 3.95}], "agreement": {"margin": 0.05, "all methods": {"on_each_member's_sign": {"agree": 3, "disagree": 0}, "on_each_pair's_order": {"agree": 0, "disagree": 0, "too_close_to_tell": 3}}, "PBE0-D3(BJ) against ωB97M-V": {"on_each_member's_sign": {"agree": 3, "disagree": 0}, "on_each_pair's_order": {"agree": 0, "disagree": 0, "too_close_to_tell": 3}, "mean_difference": 0.273, "mean_absolute_difference_as_percent_of_the_mean_size": 9.2, "mean_absolute_difference_in_changes_between_members_as_percent_of_their_mean_size": null}, "r²SCAN-D4 against ωB97M-V": {"on_each_member's_sign": {"agree": 3, "disagree": 0}, "on_each_pair's_order": {"agree": 0, "disagree": 0, "too_close_to_tell": 3}, "mean_difference": 0.507, "mean_absolute_difference_as_percent_of_the_mean_size": 17.0, "mean_absolute_difference_in_changes_between_members_as_percent_of_their_mean_size": null}, "B2GP-PLYP-D3(BJ) against ωB97M-V": {"on_each_member's_sign": {"agree": 3, "disagree": 0}, "on_each_pair's_order": {"agree": 0, "disagree": 0, "too_close_to_tell": 3}, "mean_difference": 0.97, "mean_absolute_difference_as_percent_of_the_mean_size": 32.6, "mean_absolute_difference_in_changes_between_members_as_percent_of_their_mean_size": null}}}, {"quantity": "the threshold at 0 K of dissociative ionisation, in eV", "methods_and_checks": ["A threshold is the least energy that an electron has to bring for the parts at rest, with no barrier or resonance calculated, and a negative one means that the step gives out energy. Single points in PySCF, in a triple-zeta basis with diffuse functions (quadruple zeta for CCSD(T)), on ωB97X-D3(BJ) structures, with a shared spin–orbit shift and, unless the value is vertical, zero-point energy. A member may never have been made. Each ion has the lowest form that any start reached. Other isomers weren't searched for, and may lie lower. The check that follows covers only the members that are marked as within it. On 16 measured thresholds of dissociative ionisation (of halomethanes, three hydrides and three carbonyls), ωB97M-V is off by a mean of 0.25 eV (2.1%), which passes the limit of 3% that was set beforehand, as do its trends."], "members": [{"member": "e⁻ + MoCp(CO)2(NO) → MoCp(CO)2⁺ + NO + 2 e⁻ (X = Cp)", "note": "ωB97M-V lies 0.51 eV outside the other functionals' range for this value, so the main value is unsure. In smaller compounds of transition metals where it did so, CCSD(T) usually lay towards the others. The singlet of MoCp(CO)2⁺ lies too close to its triplet to be sure of its spin.", "ωB97M-V": 9.87, "PBE0-D3(BJ)": 10.37, "r²SCAN-D4": 10.8, "B2GP-PLYP-D3(BJ)": 11.05}, {"member": "e⁻ + Mo(MeCp)(CO)2(NO) → Mo(MeCp)(CO)2⁺ + NO + 2 e⁻ (X = MeCp, methylcyclopentadienyl)", "note": "ωB97M-V lies 0.49 eV outside the other functionals' range for this value, so the main value is unsure. In smaller compounds of transition metals where it did so, CCSD(T) usually lay towards the others. The singlet of Mo(MeCp)(CO)2⁺ lies too close to its triplet to be sure of its spin.", "ωB97M-V": 9.77, "PBE0-D3(BJ)": 10.26, "r²SCAN-D4": 10.68, "B2GP-PLYP-D3(BJ)": 10.94}, {"member": "e⁻ + Mo(EtCp)(CO)2(NO) → Mo(EtCp)(CO)2⁺ (rearranged) + NO + 2 e⁻ (X = EtCp, ethylcyclopentadienyl)", "note": "Mo(EtCp)(CO)2⁺ has 1 new Mo–H contact at a bonding distance (2.09 Å). So this value isn't comparable with an intact ion's. ωB97M-V lies 0.52 eV outside the other functionals' range for this value, so the main value is unsure. In smaller compounds of transition metals where it did so, CCSD(T) usually lay towards the others. The triplet of Mo(EtCp)(CO)2⁺ lies too close to its singlet to be sure of its spin.", "ωB97M-V": 9.65, "PBE0-D3(BJ)": 10.17, "r²SCAN-D4": 10.6, "B2GP-PLYP-D3(BJ)": 10.67}], "agreement": {"margin": 0.05, "all methods": {"on_each_member's_sign": {"agree": 3, "disagree": 0}, "on_each_pair's_order": {"agree": 3, "disagree": 0}}, "PBE0-D3(BJ) against ωB97M-V": {"on_each_member's_sign": {"agree": 3, "disagree": 0}, "on_each_pair's_order": {"agree": 3, "disagree": 0}, "mean_difference": 0.503, "mean_absolute_difference_as_percent_of_the_mean_size": 5.2, "mean_absolute_difference_in_changes_between_members_as_percent_of_their_mean_size": 13.6}, "r²SCAN-D4 against ωB97M-V": {"on_each_member's_sign": {"agree": 3, "disagree": 0}, "on_each_pair's_order": {"agree": 3, "disagree": 0}, "mean_difference": 0.93, "mean_absolute_difference_as_percent_of_the_mean_size": 9.5, "mean_absolute_difference_in_changes_between_members_as_percent_of_their_mean_size": 18.2}, "B2GP-PLYP-D3(BJ) against ωB97M-V": {"on_each_member's_sign": {"agree": 3, "disagree": 0}, "on_each_pair's_order": {"agree": 3, "disagree": 0}, "mean_difference": 1.12, "mean_absolute_difference_as_percent_of_the_mean_size": 11.5, "mean_absolute_difference_in_changes_between_members_as_percent_of_their_mean_size": 72.7}}}, {"quantity": "the threshold at 0 K of dissociative attachment, with the electron on what remains, in eV", "methods_and_checks": ["A threshold is the least energy that an electron has to bring for the parts at rest, with no barrier or resonance calculated, and a negative one means that the step gives out energy. Single points in PySCF, in a triple-zeta basis with diffuse functions (quadruple zeta for CCSD(T)), on ωB97X-D3(BJ) structures, with a shared spin–orbit shift and, unless the value is vertical, zero-point energy. A member may never have been made. Each ion has the lowest form that any start reached. Other isomers weren't searched for, and may lie lower. Thresholds of attachment aren't checked against measurements."], "members": [{"member": "e⁻ + MoCp(CO)2(NO) → MoCp(CO)2⁻ + NO (X = Cp)", "ωB97M-V": 1.63, "PBE0-D3(BJ)": 1.87, "r²SCAN-D4": 2.14, "B2GP-PLYP-D3(BJ)": 2.15}, {"member": "e⁻ + Mo(MeCp)(CO)2(NO) → Mo(MeCp)(CO)2⁻ + NO (X = MeCp, methylcyclopentadienyl)", "ωB97M-V": 1.66, "PBE0-D3(BJ)": 1.9, "r²SCAN-D4": 2.16, "B2GP-PLYP-D3(BJ)": 2.16}, {"member": "e⁻ + Mo(EtCp)(CO)2(NO) → Mo(EtCp)(CO)2⁻ + NO (X = EtCp, ethylcyclopentadienyl)", "ωB97M-V": 1.64, "PBE0-D3(BJ)": 1.88, "r²SCAN-D4": 2.15, "B2GP-PLYP-D3(BJ)": 2.14}], "agreement": {"margin": 0.05, "all methods": {"on_each_member's_sign": {"agree": 3, "disagree": 0}, "on_each_pair's_order": {"agree": 0, "disagree": 0, "too_close_to_tell": 3}}, "PBE0-D3(BJ) against ωB97M-V": {"on_each_member's_sign": {"agree": 3, "disagree": 0}, "on_each_pair's_order": {"agree": 0, "disagree": 0, "too_close_to_tell": 3}, "mean_difference": 0.24, "mean_absolute_difference_as_percent_of_the_mean_size": 14.6, "mean_absolute_difference_in_changes_between_members_as_percent_of_their_mean_size": null}, "r²SCAN-D4 against ωB97M-V": {"on_each_member's_sign": {"agree": 3, "disagree": 0}, "on_each_pair's_order": {"agree": 0, "disagree": 0, "too_close_to_tell": 3}, "mean_difference": 0.507, "mean_absolute_difference_as_percent_of_the_mean_size": 30.8, "mean_absolute_difference_in_changes_between_members_as_percent_of_their_mean_size": null}, "B2GP-PLYP-D3(BJ) against ωB97M-V": {"on_each_member's_sign": {"agree": 3, "disagree": 0}, "on_each_pair's_order": {"agree": 0, "disagree": 0, "too_close_to_tell": 3}, "mean_difference": 0.507, "mean_absolute_difference_as_percent_of_the_mean_size": 30.8, "mean_absolute_difference_in_changes_between_members_as_percent_of_their_mean_size": null}}}]}